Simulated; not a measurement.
{"material": "LaLuO₃/Ba₀.₅Pb₀.₅HfO₃ on Ba₀.₅Pb₀.₅HfO₃(001)", "family": "junctions of perovskite oxides", "design": {"substrate": "Ba0.5Pb0.5HfO3", "face": "001", "first": "LaLuO3", "second": "Ba0.5Pb0.5HfO3"}, "junction": "LaLuO₃/Ba₀.₅Pb₀.₅HfO₃ on Ba₀.₅Pb₀.₅HfO₃(001)", "structure": "perovskite", "substrate": "Ba₀.₅Pb₀.₅HfO₃", "face": "(001)", "method": {"program": "dft", "version": "0.2.0 for most permittivities and relaxations of superlattices for the spin–orbit shift of a valence edge with Lu 4f", "settings": "PAW at 520 eV. Each layer is relaxed in r²SCAN as a strained bulk crystal. Its band edges are those of a dielectric-dependent hybrid, which is PBE0 with its share of exact exchange set once to the inverse of the layer's electronic permittivity in r²SCAN. r²SCAN adds the shifts from a finer k-mesh and from spin–orbit coupling. The potentials at the atoms of an r²SCAN superlattice line up the two layers, whose middles are held while the interfaces relax, and the barriers are the mean of its two interfaces'. Its mesh is 2×2×2 wherever r²SCAN's shifts on that are within 0.02 eV of those on the hybrids' usual mesh."}, "check_against_measurements": {"summary": "The barrier for holes was compared with five measured junctions (Schafranek et al., 2011; Treske et al., 2015; Baniecki et al., 2017; Kim et al., 2019; Hoffmann et al., 2026), which are too few for a verdict. Two of the five are photoemission values that their authors think 0.3 and 0.4 eV too small, and two more junctions were left out since laboratories disagree. Its mean error was 0.58 eV in a value, more than the measured values' mean size of 0.34 eV, and 0.43 eV in a change between two junctions, which beats predicting no change (0.73 eV) only through one of the five. Two barriers calculated as 1.1 eV were measured as 0.16 and 0.30 eV, and one calculated as −0.54 eV as 0.15 eV. HSE06, which hadn't been chosen beforehand, did better on the same five, with 0.37 eV in a value and 0.16 eV in a change. The barrier for electrons did worse than predicting no change, with a mean error of 1.2 eV on six junctions, whose values were derived from valence offsets and gaps, or from tunnelling fits that their authors call underestimates (Kim et al., 2017 and 2019; Cho et al., 2021). Alloys and the gaps are unchecked.", "properties": {"barrier for holes": {"bar": "missed, with too few cases, an error in a change of 0.43 eV, against a bar of 0.35 and 0.73 for predicting no change, and an error in a value of 0.58 eV, against a bar of 0.17", "least_change_taken_as_resolved": "0.75 eV"}}, "failed": {"barrier for electrons": "an error in a change of 0.83 eV, against a bar of 0.13 and 0.27 for predicting no change"}}, "warnings": "An alloy is one small ordered cell, the interfaces are undoped, and the atoms don't vibrate. Whether a layer could be grown, or would relax its strain, separate or take another structure, is untested. Each bulk layer keeps a centre of inversion, so a ferroelectric is calculated unpolarised. The superlattice's free planes can polarise. In five junctions with a titanate, barring their moves in the plane changed the r²SCAN line-up by up to 0.05 eV. Relaxed in the DFT code's r²SCAN, eleven alloys' lattice constants lay from 0.1% below to 0.8% above the interpolated ones, so an alloy's strains can be out by that much. Two B cations in equal amounts are in rock-salt order, whose gap may be far from a random alloy's. The layers share an AO plane at one interface and a BO₂ plane at the other, and the barriers are the mean of the two. Those planes leave no charge even where the cations' valences differ, so any electron gas is left out.", "definitions": "The barrier for electrons is the second layer's conduction edge less the first's, and that for holes is the first's valence edge less the second's. Of the four methods, the last is the result. The substrate only sets the lattice in the plane. Strain is positive under tension, against a lattice that in an alloy is interpolated linearly between calculated ones.", "barriers_from_the_first_layer_into_the_second_eV": {"r²SCAN": {"electrons": -1.01, "holes": 0.423}, "HSE06": {"electrons": -1.428, "holes": -0.119}, "dielectric-dependent hybrid": {"electrons": -1.501, "holes": -0.238}, "that hybrid with spin–orbit coupling": {"electrons": -2.093, "holes": -0.203}}, "calculated_alignment": "straddling (type I)", "layers": [{"material": "LaLuO₃", "is_an_ordered_model_of_an_alloy": false, "strains_along_the_cell_vectors_in_the_plane_percent": [-0.91, -0.91], "principal_strains_in_the_plane_percent": [-0.91, -0.91], "strain_along_the_growth_percent": 0.89, "mean_bonds_A": {"Lu–O": 2.204}, "warning": "The check against measurements took every spin–orbit shift from r²SCAN, so it doesn't test this layer's valence edge's, which is the hybrid's own.", "spin_orbit_shift_of_the_valence_edge": {"method": "the dielectric-dependent hybrid, in the DFT code's", "k_mesh": [2, 2, 2], "eV": 0.039}, "mean_B_O_B_angles_degrees": {"in the plane": 142.7, "across the plane": 141.2}, "electronic_permittivity_r2scan": 4.37, "share_of_exact_exchange": 0.229, "orbitals_of_the_edges_r2scan": {"valence": {"O 2p": 0.67, "Lu 5p": 0.006, "Lu 4f": 0.285, "La 5p": 0.005, "La 5d": 0.026, "La 4f": 0.008}, "conduction": {"O 2p": 0.018, "Lu 5d": 0.31, "La 5d": 0.126, "La 4f": 0.545}}, "gap_eV": {"r²SCAN": 4.585, "HSE06": 6.292, "dielectric-dependent hybrid": 6.814, "that hybrid with spin–orbit coupling": 6.782}, "structure_before_relaxing_A": {"symbols": ["O", "O", "O", "O", "O", "O", "O", "O", "O", "O", "O", "O", "Lu", "Lu", "Lu", "Lu", "La", "La", "La", "La"], "cell": [[5.861, 0.0, 0.0], [0.0, 5.861, 0.0], [0.0, 0.0, 8.411157]], "positions": [[1.318725, 1.611775, -0.210281], [4.249225, 1.318725, 0.210281], [1.611775, 4.542275, -0.210281], [4.542275, 4.249225, 0.210281], [0.293047, 0.0, 2.102789], [2.637453, 2.9305, 2.102789], [1.318725, 1.611775, 4.415859], [4.249225, 1.318725, 3.995298], [1.611775, 4.542275, 4.415859], [4.542275, 4.249225, 3.995298], [-0.293047, 0.0, 6.308368], [3.223547, 2.9305, 6.308368], [0.0, 0.0, 0.0], [2.9305, 2.9305, 0.0], [0.0, 0.0, 4.205579], [2.9305, 2.9305, 4.205579], [2.9305, 0.0, 2.102789], [0.0, 2.9305, 2.102789], [2.9305, 0.0, 6.308368], [0.0, 2.9305, 6.308368]]}, "structure_after_relaxing_A": {"symbols": ["O", "O", "O", "O", "O", "O", "O", "O", "O", "O", "O", "O", "Lu", "Lu", "Lu", "Lu", "La", "La", "La", "La"], "cell": [[5.861, 0.0, 0.0], [0.0, 5.861, 0.0], [0.0, 0.0, 8.439444]], "positions": [[1.154745, 1.77892, 7.896685], [4.085245, 1.15158, 0.542759], [1.775755, 4.70942, 7.896685], [4.706255, 4.08208, 0.542759], [0.692248, 0.272629, 2.109861], [2.238252, 3.203129, 2.109861], [1.154745, 1.77892, 4.762481], [4.085245, 1.15158, 3.676963], [1.775755, 4.70942, 4.762481], [4.706255, 4.08208, 3.676963], [5.168752, -0.272629, 6.329583], [3.622748, 2.657871, 6.329583], [0.0, 0.0, -0.0], [2.9305, 2.9305, -0.0], [-0.0, 0.0, 4.219722], [2.9305, 2.9305, 4.219722], [3.00963, -0.261259, 2.109861], [-0.07913, 2.669241, 2.109861], [2.85137, 0.261259, 6.329583], [0.07913, 3.191759, 6.329583]]}}, {"material": "Ba₀.₅Pb₀.₅HfO₃", "is_an_ordered_model_of_an_alloy": true, "strains_along_the_cell_vectors_in_the_plane_percent": [0.0, 0.0], "principal_strains_in_the_plane_percent": [0.0, 0.0], "strain_along_the_growth_percent": 0.48, "mean_bonds_A": {"Hf–O": 2.087}, "mean_B_O_B_angles_degrees": {"in the plane": 169.5, "across the plane": 165.3}, "electronic_permittivity_r2scan": 4.97, "share_of_exact_exchange": 0.201, "orbitals_of_the_edges_r2scan": {"valence": {"O 2p": 0.79, "Pb 6s": 0.201}, "conduction": {"O 2s": 0.02, "O 2p": 0.037, "Hf 5d": 0.765, "Pb 6p": 0.173}}, "gap_eV": {"r²SCAN": 3.998, "HSE06": 4.745, "dielectric-dependent hybrid": 5.075, "that hybrid with spin–orbit coupling": 4.485}, "structure_before_relaxing_A": {"symbols": ["O", "O", "O", "O", "O", "O", "O", "O", "O", "O", "O", "O", "Hf", "Hf", "Hf", "Hf", "Ba", "Pb", "Ba", "Pb"], "cell": [[5.861, 0.0, 0.0], [0.0, 5.861, 0.0], [0.0, 0.0, 8.288]], "positions": [[1.318725, 1.611775, -0.207218], [4.249225, 1.318725, 0.207218], [1.611775, 4.542275, -0.207218], [4.542275, 4.249225, 0.207218], [0.293025, 0.0, 2.072], [2.637475, 2.9305, 2.072], [1.318725, 1.611775, 4.351218], [4.249225, 1.318725, 3.936782], [1.611775, 4.542275, 4.351218], [4.542275, 4.249225, 3.936782], [-0.293025, 0.0, 6.216], [3.223525, 2.9305, 6.216], [0.0, 0.0, 0.0], [2.9305, 2.9305, 0.0], [0.0, 0.0, 4.144], [2.9305, 2.9305, 4.144], [2.9305, 0.0, 2.072], [0.0, 2.9305, 2.072], [2.9305, 0.0, 6.216], [0.0, 2.9305, 6.216]]}, "structure_after_relaxing_A": {"symbols": ["O", "O", "O", "O", "O", "O", "O", "O", "O", "O", "O", "O", "Hf", "Hf", "Hf", "Hf", "Ba", "Pb", "Ba", "Pb"], "cell": [[5.861, 0.0, 0.0], [0.0, 5.861, 0.0], [0.0, 0.0, 8.32805]], "positions": [[1.369817, 1.560698, 8.142281], [4.288241, 1.357711, 0.002124], [1.572759, 4.503289, 8.325926], [4.491183, 4.300302, 0.185769], [0.128019, 0.235033, 2.082012], [2.692966, 2.805257, 2.082012], [1.369817, 1.560698, 4.349794], [4.288241, 1.357711, 4.161901], [1.572759, 4.503289, 4.166149], [4.491183, 4.300302, 3.978256], [5.732981, -0.235033, 6.246037], [3.168034, 3.055743, 6.246037], [0.0, -0.0, 0.0], [2.9305, 2.9305, 0.0], [0.0, -0.0, 4.164025], [2.9305, 2.9305, 4.164025], [2.967177, -0.037215, 2.082012], [0.162294, 2.766347, 2.082012], [2.893823, 0.037215, 6.246037], [-0.162294, 3.094653, 6.246037]]}}], "superlattice": {"thicknesses_A": {"Ba₀.₅Pb₀.₅HfO₃": 22.9, "LaLuO₃": 27.4}, "atoms_held": [1, 3, 6, 8, 11, 14, 17, 20, 23, 26, 29, 31, 34, 36, 39, 42, 45, 48, 51, 53, 56, 59, 63, 66, 70, 73, 76, 79, 82, 85, 89, 92, 95, 98, 102, 105, 108, 111, 115, 118], "structure_before_relaxing_A": {"symbols": ["O", "O", "O", "O", "O", "O", "O", "O", "O", "O", "O", "O", "O", "O", "O", "O", "O", "O", "O", "O", "O", "O", "O", "O", "O", "O", "O", "O", "O", "O", "O", "O", "O", "Hf", "Hf", "Hf", "Hf", "Hf", "Hf", "Hf", "Hf", "Hf", "Hf", "Hf", "Ba", "Ba", "Ba", "Pb", "Pb", "Pb", "Ba", "Ba", "Pb", "Pb", "Pb", "O", "O", "O", "O", "O", "O", "O", "O", "O", "O", "O", "O", "O", "O", "O", "O", "O", "O", "O", "O", "O", "O", "O", "O", "O", "O", "O", "O", "O", "O", "O", "O", "O", "O", "O", "O", "O", "O", "O", "Lu", "Lu", "Lu", "Lu", "Lu", "Lu", "Lu", "Lu", "Lu", "Lu", "Lu", "Lu", "Lu", "La", "La", "La", "La", "La", "La", "La", "La", "La", "La", "La", "La", "La"], "cell": [[5.861, 0.0, 0.0], [0.0, 5.861, 0.0], [0.0, 0.0, 50.33033]], "positions": [[1.369817, 1.560698, 50.144562], [1.369817, 1.560698, 8.142281], [1.369817, 1.560698, 16.470331], [4.288241, 1.357711, 8.330174], [4.288241, 1.357711, 16.658224], [1.572759, 4.503289, 50.328207], [1.572759, 4.503289, 8.325926], [1.572759, 4.503289, 16.653976], [4.491183, 4.300302, 8.513819], [4.491183, 4.300302, 16.841869], [0.128019, 0.235033, 2.082012], [0.128019, 0.235033, 10.410062], [0.128019, 0.235033, 18.738112], [2.692966, 2.805257, 2.082012], [2.692966, 2.805257, 10.410062], [2.692966, 2.805257, 18.738112], [1.369817, 1.560698, 4.349794], [1.369817, 1.560698, 12.677844], [1.369817, 1.560698, 21.005894], [4.288241, 1.357711, 4.161901], [4.288241, 1.357711, 12.489951], [4.288241, 1.357711, 20.818001], [1.572759, 4.503289, 4.166149], [1.572759, 4.503289, 12.494199], [1.572759, 4.503289, 20.822249], [4.491183, 4.300302, 3.978256], [4.491183, 4.300302, 12.306306], [4.491183, 4.300302, 20.634356], [5.732981, 5.625967, 6.246037], [5.732981, 5.625967, 14.574087], [3.168034, 3.055743, 6.246037], [3.168034, 3.055743, 14.574087], [3.168034, 3.055743, 22.902137], [-0.0, -0.0, 0.0], [-0.0, -0.0, 8.32805], [-0.0, -0.0, 16.6561], [2.9305, 2.9305, 8.32805], [2.9305, 2.9305, 16.6561], [-0.0, -0.0, 4.164025], [-0.0, -0.0, 12.492075], [-0.0, -0.0, 20.820125], [2.9305, 2.9305, 4.164025], [2.9305, 2.9305, 12.492075], [2.9305, 2.9305, 20.820125], [2.967177, 5.823785, 2.082012], [2.967177, 5.823785, 10.410062], [2.967177, 5.823785, 18.738112], [0.162294, 2.766347, 2.082012], [0.162294, 2.766347, 10.410062], [0.162294, 2.766347, 18.738112], [2.893823, 0.037215, 6.246037], [2.893823, 0.037215, 14.574087], [5.698706, 3.094653, 6.246037], [5.698706, 3.094653, 14.574087], [5.698706, 3.094653, 22.902137], [1.154745, 1.77892, 24.46924], [1.154745, 1.77892, 32.908684], [1.154745, 1.77892, 41.348128], [4.085245, 1.15158, 25.554757], [4.085245, 1.15158, 33.994202], [4.085245, 1.15158, 42.433646], [4.085245, 1.15158, 0.542759], [1.775755, 4.70942, 24.46924], [1.775755, 4.70942, 32.908684], [1.775755, 4.70942, 41.348128], [4.706255, 4.08208, 25.554757], [4.706255, 4.08208, 33.994202], [4.706255, 4.08208, 42.433646], [4.706255, 4.08208, 0.542759], [0.692248, 0.272629, 27.12186], [0.692248, 0.272629, 35.561304], [0.692248, 0.272629, 44.000748], [2.238252, 3.203129, 27.12186], [2.238252, 3.203129, 35.561304], [2.238252, 3.203129, 44.000748], [1.154745, 1.77892, 29.77448], [1.154745, 1.77892, 38.213924], [1.154745, 1.77892, 46.653368], [4.085245, 1.15158, 28.688962], [4.085245, 1.15158, 37.128406], [4.085245, 1.15158, 45.56785], [1.775755, 4.70942, 29.77448], [1.775755, 4.70942, 38.213924], [1.775755, 4.70942, 46.653368], [4.706255, 4.08208, 28.688962], [4.706255, 4.08208, 37.128406], [4.706255, 4.08208, 45.56785], [5.168752, 5.588371, 22.902138], [5.168752, 5.588371, 31.341582], [5.168752, 5.588371, 39.781026], [5.168752, 5.588371, 48.220469], [3.622748, 2.657871, 31.341582], [3.622748, 2.657871, 39.781026], [3.622748, 2.657871, 48.220469], [0.0, -0.0, 25.011998], [0.0, -0.0, 33.451443], [0.0, -0.0, 41.890886], [2.9305, 2.9305, 25.011998], [2.9305, 2.9305, 33.451443], [2.9305, 2.9305, 41.890886], [2.9305, 2.9305, 0.0], [0.0, -0.0, 29.23172], [0.0, -0.0, 37.671164], [0.0, -0.0, 46.110609], [2.9305, 2.9305, 29.23172], [2.9305, 2.9305, 37.671164], [2.9305, 2.9305, 46.110609], [3.00963, 5.599741, 27.12186], [3.00963, 5.599741, 35.561304], [3.00963, 5.599741, 44.000748], [5.78187, 2.669241, 27.12186], [5.78187, 2.669241, 35.561304], [5.78187, 2.669241, 44.000748], [2.85137, 0.261259, 22.902138], [2.85137, 0.261259, 31.341582], [2.85137, 0.261259, 39.781026], [2.85137, 0.261259, 48.220469], [0.07913, 3.191759, 31.341582], [0.07913, 3.191759, 39.781026], [0.07913, 3.191759, 48.220469]]}, "structure_after_relaxing_A": {"symbols": ["O", "O", "O", "O", "O", "O", "O", "O", "O", "O", "O", "O", "O", "O", "O", "O", "O", "O", "O", "O", "O", "O", "O", "O", "O", "O", "O", "O", "O", "O", "O", "O", "O", "Hf", "Hf", "Hf", "Hf", "Hf", "Hf", "Hf", "Hf", "Hf", "Hf", "Hf", "Ba", "Ba", "Ba", "Pb", "Pb", "Pb", "Ba", "Ba", "Pb", "Pb", "Pb", "O", "O", "O", "O", "O", "O", "O", "O", "O", "O", "O", "O", "O", "O", "O", "O", "O", "O", "O", "O", "O", "O", "O", "O", "O", "O", "O", "O", "O", "O", "O", "O", "O", "O", "O", "O", "O", "O", "O", "Lu", "Lu", "Lu", "Lu", "Lu", "Lu", "Lu", "Lu", "Lu", "Lu", "Lu", "Lu", "Lu", "La", "La", "La", "La", "La", "La", "La", "La", "La", "La", "La", "La", "La"], "cell": [[5.861, 0.0, 0.0], [0.0, 5.861, 0.0], [0.0, 0.0, 50.33033]], "positions": [[1.209428, 1.602262, 49.804653], [1.369817, 1.560698, 8.142281], [1.477779, 1.438226, 16.482126], [4.288241, 1.357711, 8.330174], [4.340103, 1.395024, 16.703759], [1.658119, 4.654276, 49.816683], [1.572759, 4.503289, 8.325926], [1.492648, 4.411598, 16.554294], [4.491183, 4.300302, 8.513819], [4.464962, 4.311146, 16.86601], [0.213657, -0.138274, 2.047417], [0.128019, 0.235033, 10.410062], [0.216868, -0.135641, 18.742774], [2.680132, 2.939894, 2.117524], [2.692966, 2.805257, 10.410062], [2.725476, 2.920947, 18.749842], [1.482075, 1.415769, 4.347468], [1.369817, 1.560698, 12.677844], [1.419222, 1.542963, 21.143487], [4.328815, 1.373678, 4.10194], [4.288241, 1.357711, 12.489951], [4.274213, 1.325241, 20.619704], [1.479432, 4.401095, 4.294973], [1.572759, 4.503289, 12.494199], [1.705833, 4.616777, 21.136463], [4.464466, 4.307058, 3.966975], [4.491183, 4.300302, 12.306306], [4.556323, 4.267472, 20.520317], [5.690624, 5.627826, 6.242676], [5.732981, 5.625967, 14.574087], [3.200642, 3.045644, 6.252807], [3.168034, 3.055743, 14.574087], [3.392412, 2.74513, 22.844162], [-0.051136, 0.024412, -0.061738], [0.0, 0.0, 8.32805], [0.006996, 0.048162, 16.65459], [2.9305, 2.9305, 8.32805], [2.877034, 2.932963, 16.669971], [0.004011, 0.04331, 4.165717], [0.0, 0.0, 12.492075], [-0.018947, 0.047544, 20.855358], [2.880651, 2.918053, 4.153249], [2.9305, 2.9305, 12.492075], [2.962422, 2.977041, 20.833007], [2.926777, 5.840932, 2.130741], [2.967177, 5.823785, 10.410062], [2.927298, 5.883687, 18.727241], [-0.055722, 3.197034, 2.164037], [0.162294, 2.766347, 10.410062], [-0.124362, 3.224221, 18.669533], [2.900406, 0.028773, 6.259734], [2.893823, 0.037215, 14.574087], [5.682945, 3.147397, 6.24471], [5.698706, 3.094653, 14.574087], [5.904677, 2.970909, 22.915181], [1.170568, 1.780955, 24.532298], [1.154745, 1.77892, 32.908684], [1.159125, 1.775705, 41.344011], [4.114645, 1.154731, 25.439292], [4.085245, 1.15158, 33.994202], [4.097232, 1.165611, 42.447654], [4.094277, 1.050687, 0.093592], [1.960454, 4.857205, 24.582648], [1.775755, 4.70942, 32.908684], [1.770204, 4.706581, 41.342082], [4.724146, 4.089, 25.552855], [4.706255, 4.08208, 33.994202], [4.695191, 4.095843, 42.447186], [4.807323, 4.053818, 0.192131], [0.698325, 0.265913, 27.109176], [0.692248, 0.272629, 35.561304], [0.701463, 0.277299, 43.999809], [2.247089, 3.204614, 27.110962], [2.238252, 3.203129, 35.561304], [2.225483, 3.207382, 43.990047], [1.173523, 1.765615, 29.771036], [1.154745, 1.77892, 38.213924], [1.153416, 1.770856, 46.669635], [4.111183, 1.16916, 28.634049], [4.085245, 1.15158, 37.128406], [4.089237, 1.142344, 45.583786], [1.769201, 4.69426, 29.783682], [1.775755, 4.70942, 38.213924], [1.784756, 4.710192, 46.649713], [4.712858, 4.083409, 28.670281], [4.706255, 4.08208, 37.128406], [4.707377, 4.080965, 45.582817], [5.325015, 5.814296, 22.840319], [5.167481, 5.588371, 31.334651], [5.168752, 5.588371, 39.781026], [5.263102, 5.612521, 48.240242], [3.629151, 2.652123, 31.335312], [3.622748, 2.657871, 39.781026], [3.58056, 2.696585, 48.172376], [0.05469, -0.047275, 25.002383], [0.0, 0.0, 33.451443], [0.002684, 0.002282, 41.889524], [2.926773, 2.950146, 25.01442], [2.9305, 2.9305, 33.451443], [2.927478, 2.93281, 41.888956], [2.961248, 2.93861, -0.033217], [0.004504, -0.006176, 29.219371], [0.0, 0.0, 37.671164], [0.025196, -0.007773, 46.096457], [2.942433, 2.933646, 29.219205], [2.9305, 2.9305, 37.671164], [2.911094, 2.92709, 46.096691], [3.028193, 5.610012, 27.058868], [3.00963, 5.599741, 35.561304], [3.021466, 5.599051, 44.006267], [5.791666, 2.650521, 27.103266], [5.78187, 2.669241, 35.561304], [5.771277, 2.669775, 44.003163], [2.91887, 0.255889, 22.916861], [2.847116, 0.259053, 31.33654], [2.85137, 0.261259, 39.781026], [2.869426, 0.257155, 48.233317], [0.087887, 3.189365, 31.329355], [0.07913, 3.191759, 39.781026], [0.04597, 3.165154, 48.249145]]}}, "run_times": ["r²SCAN relaxation of a strained layer in the DFT code, 4 runs (20 atoms): 64 to 297 s each on 16 vCPUs (AMD EPYC, Intel Xeon).", "r²SCAN bands and permittivity of a strained layer in the DFT code, 2 runs (20 atoms): 199 to 286 s each on 16 vCPUs (Intel Xeon).", "r²SCAN, HSE06, dielectric-dependent hybrid and spin–orbit levels of a strained layer in the DFT code, 2 runs (20 atoms): 301 to 468 s each on 16 vCPUs (AMD EPYC, Intel Xeon).", "r²SCAN relaxation of the superlattice (120 atoms): 605 s on 16 vCPUs (Intel Xeon).", "r²SCAN levels of a strained layer in the DFT code, without and with spin–orbit coupling (20 atoms): 23 s on 32 vCPUs (Intel Xeon).", "dielectric-dependent hybrid levels of a strained layer in the DFT code, without and with spin–orbit coupling (20 atoms): 34 s on 32 vCPUs (AMD EPYC)."]}